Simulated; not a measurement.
{"formula": "Mn2TiF8", "space_group": "C2/m", "property": "Bader charges", "method": {"name": "r²SCAN+U (U = 1.7 eV on Mn and 1.4 eV on Ti), with Bader's analysis of the density", "program": "our DFT code", "known_error": "In our tests on over 100 crystals, our DFT code's and VASP's mean charges of an element differed by 0.01 e in the median, and by about 0.3 e at most, in perchlorates, where our DFT code's match a calculation with all the electrons."}, "notes": ["Sites are numbered by element in the order of the structure's list, and are given only where an element's atoms differ by 0.05 e or more.", "A Bader charge is not an oxidation state: in a salt it's usually smaller, and in an alloy it also counts how the atoms share the space.", "Our own script averages the atoms' charges, and gives any maximum of the density on a bond between two like atoms of a non-metal or metalloid to those atoms.", "The remaining notes are on the crystal's structure and ground state.", "In our tests on five chlorides and bromides, the gap in r²SCAN with a U was up to 1.5 eV too narrow. We have tested no fluoride, whose gap may be several eV too narrow.", "r²SCAN+U can choose the wrong magnetic order, or give one to a crystal that really has none."], "values": {"mean_charges_e": {"Mn": 1.69, "Ti": 2.6, "F": -0.75}, "charges_of_unlike_sites_e": {"F1": -0.71, "F2": -0.82, "F3": -0.73}, "mean_basin_volumes_Å3": {"Mn": 10.0, "Ti": 6.4, "F": 13.3}}, "structure": {"cell": {"a": 9.044, "b": 6.912, "c": 4.392, "beta": 104.69}, "sites": [["Mn", "4i", 0.3549, 0, 0.666], ["Ti", "2a", 0, 0, 0], ["F", "4i", 0.137, 0, 0.751], ["F", "4i", 0.4063, 0, 0.214], ["F", "8j", 0.1225, 0.1927, 0.247]], "relaxed_in": "r²SCAN+U (U = 1.7 eV on Mn and 1.4 eV on Ti)", "starting_structure": "a calculated one from the Alexandria database"}, "ground_state": {"method": "r²SCAN+U", "program": "our DFT code", "energy_above_hull_meV_per_atom": 42, "magnetic_order": "antiferromagnetic"}, "run_times": {"this_property": ["Our DFT code, r²SCAN+U single point with Bader charges (22 atoms, 144 k-points, spin-polarised): 20 s on 16 vCPUs (AMD EPYC)."]}}